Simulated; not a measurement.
{"formula": "Zr2TiNiPd3As4", "space_group": "Pm", "property": "plasma frequency and Fermi velocity", "method": {"name": "r²SCAN", "program": "The DFT code and BoltzTraP2 26.3.1", "known_error": "In our tests on 28 metals, its plasma frequencies missed the measured ones by 13% in the median and were mostly too high, most of all in the magnets Fe and FeSn, at 1.7 and 2.6 times the measured."}, "notes": ["BoltzTraP2 interpolated the bands from 299 irreducible k-points. The sums over the Fermi surface are at 300 K, without spin–orbit coupling. The plasma frequency is Drude's, unscreened. All electrons are taken to have one mean free path λ, which isn't calculated. Correlations that make electrons heavier are left out."], "caution": "Some of these results are doubtful; see the notes after them.", "structure": {"cell": {"a": 6.564, "b": 3.835, "c": 7.579, "beta": 92}, "sites": [["Zr", "1a", 0, 0, 0], ["Zr", "1a", 0.499, 0, 0.1336], ["Ti", "1b", 0.5683, 0.5, 0.5029], ["Ni", "1b", 0.1906, 0.5, 0.2593], ["Pd", "1a", 0.3985, 0, 0.7473], ["Pd", "1a", 0.9007, 0, 0.3844], ["Pd", "1b", 0.6732, 0.5, 0.8762], ["As", "1a", 0.2887, 0, 0.4324], ["As", "1a", 0.7982, 0, 0.6888], ["As", "1b", 0.2741, 0.5, 0.9448], ["As", "1b", 0.7952, 0.5, 0.1995]], "relaxed_in": "r²SCAN", "starting_structure": "a calculated one from the Open Quantum Materials Database"}, "values": {"plasma_frequency_eV": 1.16, "rms_fermi_velocity_1e5_m_per_s": 2.61, "resistivity_times_mean_free_path_1e-16_ohm_m2": 98.4, "lowest_plasma_frequency_eV": 1.02, "highest_plasma_frequency_eV": 1.28, "resistivity_times_mean_free_path_along_best_axis_1e-16_ohm_m2": 85.4, "resistivity_times_mean_free_path_along_worst_axis_1e-16_ohm_m2": 134}, "ground_state": {"method": "r²SCAN", "program": "dft", "energy_above_hull_meV_per_atom": 50, "magnetic_order": "none"}, "notes_on_the_results": {"notes": ["The plasma frequency is 1.28 eV at 18° from [101], 1.18 along b and 1.02 at 9° from [10−1], with a root mean square of 1.16. On their own k-mesh, these sums have 0.13 states per eV and atom at the Fermi level.", "The resistivity times λ is 85.4 × 10⁻¹⁶ Ω m² at 19° from [101], 88.1 along b and 134 at 11° from [10−1], with a harmonic mean of 98.4.", "In this method it has few carriers, whose number rests on a slight overlap of the bands, so these figures are only rough."]}, "run_times": {"this_property": ["r²SCAN single point with band energies, 3 runs (11 atoms, 240 k-points): from 16 s (bands at 109 k-points) to 41 s (bands at 299 k-points) on 16 vCPUs, summing to 84 s.", "BoltzTraP2, band interpolation and Boltzmann transport, 2 runs (11 atoms, 4 bands): 2 s (109 irreducible k-points) and 2 s (299 irreducible k-points) on 4 vCPUs (AMD EPYC).", "Together these used 23 vCPU-minutes."]}}